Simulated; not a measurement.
{"formula": "AgAu2", "space_group": "Immm", "property": "relaxed structure and formation energy", "method": {"name": "r²SCAN", "program": "dft", "known_error": "On alloys and other crystals with few anions or none in our tests, it missed measured formation enthalpies by 0.05 eV per atom and volumes by 1.5% on average. Its competing phases and elements may have used one too. Put on one zero, their energies agreed within 0.13 meV per atom in nine of ten, but about one magnetic run in fifty ended in another state."}, "notes": ["A learned potential took the relaxation's first steps, and DFT finished it. No distortion of lower symmetry was looked for, except any that an order of spins or orbitals brings, so the crystal may be unstable against one.", "The values with spin–orbit coupling rest on a further run, with no atom moved. All the others leave it out.", "The hull is built from a list of measured and predicted phases of these elements, in the same method. Most of those were relaxed by a learned potential and then loosely by DFT, which in a few left the potential's cell as it was.", "In our tests the cohesive energies of 22 transition metals missed by 0.4 eV per atom on average, and a compound carries its elements' errors in proportion.", "The states at the Fermi level are averaged over about 0.1 eV.", "The formation energy is relative to fcc Ag and fcc Au.", "Our list of phases has no other structure of this formula, so none was compared."], "values": {"formation_energy_eV_per_atom": -0.062, "energy_above_hull_meV_per_atom": 4, "cohesive_energy_eV_per_atom": 3.3, "band_gap_eV": 0.0, "states_at_fermi_level_per_eV_per_atom": 0.25, "unenhanced_sommerfeld_coefficient_mJ_per_K2_per_mol_of_atoms": 0.6, "density_g_per_cm3": 15.93, "volume_Å3_per_atom": 17.44, "magnetic_order": "none", "formation_energy_with_spin_orbit_eV_per_atom": -0.059, "band_gap_with_spin_orbit_eV": 0.0, "states_at_fermi_level_with_spin_orbit_per_eV_per_atom": 0.26, "dimensions_of_bonding": 3, "is_polar": false, "nearest_neighbours_Å": {"Ag–Ag": 2.89, "Au–Au": 2.89}, "neighbours": {"Ag": "2 Ag at 2.89 Å and 10 Au (2 at 2.91 and 8 at 2.92 Å) [cuboctahedron]", "Au": "7 Au (2 at 2.89, 1 at 2.90 and 4 at 2.92 Å) and 5 Ag (1 at 2.91 and 4 at 2.92 Å) [cuboctahedron]"}, "lowest_mixture_of_other_formulas": [{"formula": "Ag2Au3", "space_group": "P4/m", "share_of_atoms": 0.556, "formation_energy_eV_per_atom": -0.071, "structure_is_from": "OQMD"}, {"formula": "AgAu3", "space_group": "Pm-3m", "share_of_atoms": 0.444, "formation_energy_eV_per_atom": -0.06, "structure_is_from": "the Materials Project"}], "energy_above_that_mixture_meV_per_atom": 4}, "structure": {"cell": {"a": 2.885, "b": 4.16, "c": 8.716}, "sites": [["Ag", "2a", 0, 0, 0], ["Au", "4i", 0, 0, 0.3339]], "relaxed_in": "r²SCAN", "before_relaxation": {"source": "a calculated one from the Alexandria database", "space_group": "Immm", "cell": {"a": 2.925, "b": 4.159, "c": 8.856}, "sites": [["Ag", "2a", 0, 0, 0], ["Au", "4i", 0, 0, 0.3339]]}}, "notes_on_the_results": {"notes": ["The relaxed crystal is itself among the listed phases, one from Alexandria.", "No lower state came from starting with parallel spins."]}, "run_times": {"relaxation_and_ground_state": ["The learned potential PET-MAD, first guess at the structure, which DFT may not use (3 atoms): 9 s on 4 vCPUs (AMD EPYC).", "r²SCAN single point, 4 runs (3 atoms): from 5 s (160 k-points, spin-polarised) to 8 s (576 k-points, spin-polarised, light settings) on 4 vCPUs (AMD EPYC), summing to 25 s.", "r²SCAN relaxation (3 atoms, 648 k-points, 5 steps): 11 s on 4 vCPUs (AMD EPYC).", "r²SCAN relaxation (3 atoms, 4,320 k-points, 5 steps): 10 s on 16 vCPUs (AMD EPYC).", "r²SCAN single point with band energies (3 atoms, 960 k-points, bands at 596 k-points): 10 s on 4 vCPUs (AMD EPYC).", "r²SCAN single point with density of states (3 atoms, 3,087 k-points): 15 s on 4 vCPUs (AMD EPYC).", "r²SCAN+SOC single point with density of states (3 atoms, 3,087 k-points): 18 s on 16 vCPUs (AMD EPYC).", "Together these used 12 vCPU-minutes."]}}